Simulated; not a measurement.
{"material": "amorphous Sb₁₅Se₅₄S₃₁", "family": "selector and phase-change alloys", "design": {"base": "Se", "second": "Sb", "second_percent": 15, "third": "S", "third_percent": 31, "fourth": null, "fourth_percent": 0}, "nominal_atomic_percent": {"S": 31.0, "Sb": 15.0, "Se": 54.0}, "method": "One cell of this glass. A learned potential (a NEP) made a melt of about 100 atoms at 1400 K. The DFT code then cooled it on r²SCAN+rVV10's own forces, from 1200 to 300 K at 14 K/ps under 0.3 GPa, at Γ, with large-core PAW datasets, a cutoff of 300 eV, a smearing of 0.15 eV, steps of 7 fs and a loose convergence of the electrons. It then relaxed the atoms and the volume at 0 K, with its usual datasets. One cell's values scatter about the glass's. The load was chosen to bring six trial glasses near their measured densities when a learned potential cooled them. So fast a quench leaves more disorder than a real glass has, and the composition may really crystallise or unmix. The DFT code calculated the cells in r²SCAN+rVV10 at Γ, without spin. A cell counts as relaxed if no force is over 0.15 eV/Å. A learned potential proposes how the ions follow a strain or a field, and directions in which it slides are pinned. That can leave one cell's modulus a fifth too high. The moduli are Voigt's averages, an upper bound. Neighbours are counted within 0.4 Å of the sum of their covalent radii but not across four-membered rings, and their means are over the atoms. The mean bond length averages each kind of bond's median. The formation energy is from the elements' crystals, in the same build and at the same cutoff but on their own k-meshes, with no correction. The electrons' responses are plain r²SCAN's. ε∞ and the Born charges are by perturbation theory, on a shifted 2×2×2 mesh. The spectrum is the DFT code's, of independent electrons on a 2×2×2 mesh, with the empty bands raised by HSE06's shift. Tauc's line is fitted where α is 100,000 to 400,000 per cm. The index is at 1550 nm, from that spectrum alone. The index leaves out the defects' absorption, below the Tauc gap or under 0.25 eV in r²SCAN. From that cut up to the foot of the range of Tauc's fit, or to 0.2 eV above the cut if that is higher, ε₂ is capped by a curve of Tauc's form, (1 − cut/E)², which is scaled to meet the spectrum there, so that ε₂ falls to zero with no step. That shape is a choice. The cut, and the share of ε₂ that the cap keeps, are the whole glass's. A nearly gapless cell's index can be a fifth from the others'. In plain r²SCAN this cell's gap is 1.34 eV at Γ, but 1.22 eV on the spectrum's mesh, so a gap at Γ overstates its band gap.", "check_against_measurements": "None of these values has been checked against measurements.", "atoms_in_the_cell": {"S": 31, "Sb": 14, "Se": 53}, "density_g_per_cm3": 3.964, "youngs_modulus_gpa": null, "mean_coordination": 2.184, "mean_bond_length_angstrom": 2.384, "formation_energy_ev_per_atom": 0.001, "static_dielectric_constant": 11.045, "refractive_index": 2.662, "tauc_gap_ev": null, "bulk_modulus_gpa": null, "shear_modulus_gpa": null, "electronic_dielectric_constant": 7.315, "hse06_gap_between_levels_at_gamma_ev": 1.891, "failures": [], "structure_relaxed_by_dft": {"cubic_cell_side_angstrom": 14.233, "positions_angstrom": {"S": [[3.845, 10.985, 9.237], [0.477, 6.492, 13.455], [13.633, 2.476, 4.399], [3.358, 7.589, 9.653], [6.153, 6.205, 1.353], [11.532, 9.389, 11.47], [7.938, 2.966, 7.989], [8.105, 10.88, 13.73], [2.579, 8.91, 14.196], [11.372, 9.323, 4.003], [13.429, 6.23, 3.563], [4.878, 1.788, 7.42], [7.084, 4.321, 12.012], [7.271, 8.817, 8.443], [8.719, 7.331, 11.776], [8.669, 0.824, 3.489], [0.441, 10.604, 12.235], [12.503, 7.135, 6.929], [2.419, 10.218, 12.601], [1.794, 3.273, 7.168], [0.137, 9.056, 9.039], [10.22, 8.398, 0.782], [7.159, 12.254, 2.679], [9.332, 7.565, 5.723], [3.534, 1.804, 4.215], [11.125, 2.236, 8.537], [9.127, 9.081, 9.086], [11.772, 11.724, 14.026], [2.49, 7.006, 13.416], [10.856, 0.986, 12.603], [8.509, 10.875, 5.852]], "Sb": [[11.08, 9.117, 6.459], [13.519, 2.444, 9.538], [7.132, 8.815, 5.814], [12.094, 4.417, 4.667], [14.024, 12.603, 13.643], [9.162, 10.588, 1.72], [5.706, 7.119, 10.453], [12.172, 9.278, 13.858], [0.276, 9.69, 2.403], [10.067, 3.636, 10.369], [7.419, 8.555, 13.558], [2.536, 1.339, 11.783], [10.041, 14.205, 9.216], [4.634, 4.608, 2.542]], "Se": [[7.231, 9.122, 2.848], [3.97, 2.227, 13.706], [6.815, 12.369, 5.81], [5.086, 5.344, 5.008], [7.753, 6.804, 2.735], [12.5, 4.045, 11.293], [6.375, 1.414, 10.932], [12.186, 0.572, 1.687], [12.213, 14.018, 6.222], [14.012, 1.892, 2.311], [1.147, 11.964, 1.514], [12.401, 13.152, 9.699], [10.027, 5.762, 8.861], [5.473, 1.646, 5.273], [9.031, 2.757, 4.322], [2.243, 13.959, 7.761], [1.925, 12.047, 9.092], [8.729, 4.8, 7.075], [6.678, 3.228, 1.703], [5.751, 3.574, 8.346], [1.992, 9.925, 4.397], [3.654, 8.347, 4.05], [6.913, 11.755, 9.768], [0.303, 4.655, 0.451], [5.032, 10.966, 5.602], [10.349, 4.063, 2.762], [8.778, 5.458, 12.945], [1.896, 3.745, 10.695], [0.952, 5.329, 2.606], [9.912, 13.776, 6.691], [7.285, 0.8, 13.046], [6.839, 13.404, 8.105], [0.18, 8.226, 6.961], [9.114, 11.251, 10.14], [5.193, 5.355, 12.435], [12.887, 12.236, 7.565], [3.285, 0.167, 0.467], [11.982, 7.29, 10.999], [4.789, 12.642, 14.125], [0.097, 7.404, 10.448], [9.196, 13.711, 12.815], [10.888, 2.037, 0.326], [12.731, 11.046, 3.676], [5.137, 11.73, 1.993], [3.805, 9.081, 8.075], [2.801, 4.537, 8.665], [5.636, 9.317, 11.814], [1.229, 13.639, 5.643], [3.026, 6.375, 5.352], [4.467, 0.092, 10.549], [13.955, 3.993, 7.469], [6.717, 0.938, 2.208], [2.93, 13.913, 4.062]]}}, "notes_on_the_results": {"why_null": "Values of tauc_gap_ev that aren't known to be sound are left out. Values of youngs_modulus_gpa, bulk_modulus_gpa and shear_modulus_gpa that aren't known to be sound are left out."}, "run_times": ["melt and quench on a learned NEP in LAMMPS, and an anneal on PET-MAD-S 1.6, of which only 4 hot melts are used here, 6 runs (96 to 102 atoms): 1,268 to 1,361 s each on 4 vCPUs (AMD EPYC).", "r²SCAN+rVV10 dynamics in the DFT code, for one of a quench's four stages, 16 runs (96 to 102 atoms): 260 to 462 s each on one H100.", "r²SCAN+rVV10 relaxation, 4 runs (96 to 102 atoms): 148 to 284 s each on 8 vCPUs (AMD EPYC).", "r²SCAN optical spectrum and HSE06 levels in the DFT code, 4 runs (96 to 102 atoms): 200 to 488 s each on 16 vCPUs (Intel Xeon).", "r²SCAN+rVV10 elastic constants in the DFT code, with the ions' moves proposed by the learned potential PET-MAD-S 1.6, 4 runs (96 to 102 atoms): 234 to 353 s each on 16 vCPUs (AMD EPYC, Intel Xeon).", "r²SCAN response to a field in the DFT code, 4 runs (96 to 102 atoms): 17 to 20 s each on one H100.", "r²SCAN+rVV10 force constants in the DFT code, along moves proposed by the learned potential PET-MAD-S 1.6, 4 runs (96 to 102 atoms): 135 to 274 s each on 16 vCPUs (AMD EPYC, Intel Xeon)."]}